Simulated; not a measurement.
{"formula": "LaYRh2Ga2", "space_group": "P-3m1", "property": "relaxed structure and formation energy", "method": {"name": "r²SCAN", "program": "dft", "known_error": "On alloys and other crystals with few anions or none in our tests, it missed measured formation enthalpies by 0.05 eV per atom and volumes by 1.5% on average. Its competing phases and elements may have used any of our builds. Put on one zero, their energies agreed within 0.13 meV per atom in nine of ten, but about one magnetic run in fifty ended in another state."}, "notes": ["A learned potential took the relaxation's first steps, and DFT finished it. No distortion of lower symmetry was looked for, except any that an order of spins or orbitals brings, so the crystal may be unstable against one.", "The hull is built from a list of measured and predicted phases of these elements, in the same method. Most of those were relaxed by a learned potential and then loosely by DFT, which in a few left the potential's cell as it was.", "In our tests the cohesive energies of 22 transition metals missed by 0.4 eV per atom on average, and a compound carries its elements' errors in proportion.", "The states at the Fermi level are averaged over about 0.1 eV.", "The formation energy is relative to double hcp La, hcp Y (ferromagnetic in r²SCAN, unlike the real metal; the moments lower that metal by about 40 meV per Y atom), fcc Rh and α-Ga.", "Our list of phases has no other structure of this formula, so none was compared."], "values": {"formation_energy_eV_per_atom": -0.859, "energy_above_hull_meV_per_atom": 54, "cohesive_energy_eV_per_atom": 4.96, "band_gap_eV": 0.0, "states_at_fermi_level_per_eV_per_atom": 0.57, "unenhanced_sommerfeld_coefficient_mJ_per_K2_per_mol_of_atoms": 1.34, "density_g_per_cm3": 7.57, "volume_Å3_per_atom": 20.94, "magnetic_order": "none", "dimensions_of_bonding": 3, "is_polar": false, "nearest_neighbours_Å": {"Rh–Ga": 2.51, "Y–Rh": 3.04, "La–Ga": 3.28}, "neighbours": {"La": "6 Ga at 3.28 Å, 6 Rh at 3.28 Å and 2 Y at 3.84 Å", "Y": "6 Rh at 3.04 Å, 6 Ga at 3.05 Å and 2 La at 3.84 Å", "Rh": "3 Ga at 2.51 Å, 3 Y at 3.04 Å and 3 La at 3.28 Å", "Ga": "3 Rh at 2.51 Å, 3 Y at 3.05 Å and 3 La at 3.28 Å"}, "lowest_mixture_of_other_formulas": [{"formula": "LaRhGa", "space_group": "Pnma", "share_of_atoms": 0.5, "formation_energy_eV_per_atom": -0.883, "structure_is_by_analogy": true}, {"formula": "YRhGa", "space_group": "Pnma", "share_of_atoms": 0.5, "formation_energy_eV_per_atom": -0.943, "structure_is_from": "the Materials Project"}], "energy_above_that_mixture_meV_per_atom": 54}, "structure": {"cell": {"a": 4.348, "c": 7.675}, "sites": [["La", "1a", 0, 0, 0], ["Y", "1b", 0, 0, 0.5], ["Rh", "2d", "1/3", "2/3", 0.2758], ["Ga", "2d", "1/3", "2/3", 0.7248]], "relaxed_in": "r²SCAN", "before_relaxation": {"source": "a calculated one from the Alexandria database", "space_group": "P-3m1", "cell": {"a": 4.405, "c": 7.531}, "sites": [["La", "1a", 0, 0, 0], ["Y", "1b", 0, 0, 0.5], ["Rh", "2d", "1/3", "2/3", 0.2753], ["Ga", "2d", "1/3", "2/3", 0.7257]]}}, "notes_on_the_results": {"notes": ["No lower state came from starting with parallel spins."]}, "run_times": {"relaxation_and_ground_state": ["The learned potential PET-MAD, first guess at the structure, which DFT may not use (6 atoms): 13 s on 4 vCPUs (AMD EPYC).", "r²SCAN single point, 5 runs (6 atoms): from 6 s (320 k-points, light settings) to 13 s (972 k-points) on 4 vCPUs (AMD EPYC), summing to 47 s.", "r²SCAN relaxation (6 atoms, 375 k-points, 6 steps): 17 s on 4 vCPUs (AMD EPYC).", "r²SCAN single point with band energies (6 atoms, 405 k-points, bands at 202 k-points): 14 s on 4 vCPUs (AMD EPYC).", "Together these used 6.1 vCPU-minutes."]}}